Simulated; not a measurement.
{"reaction": "[Ce(H₂O)₈]³⁺ + NH₂OH ⇌ [Ce(NH₂OH)(H₂O)₇]³⁺ + H₂O", "what": "Binding of NH₂OH, to give Ce(III) with 1 × hydroxylamine, at a net charge of +3", "ligand": {"name": "hydroxylamine", "as_a_neutral_molecule": "NH₂OH", "SMILES_without_its_movable_protons,_and_with_its_donors_numbered": "[NH2:1][O-:2]"}, "about": "An equilibrium in water at 25 °C and infinite dilution, of the sort that decides what wet etches, cleans and polishes dissolve and keep in solution. A complex here has one central atom, and is given in its lowest form found, with whatever number of bound waters that has. Ions and ligands are crossed to fill series, so many of these species would really precipitate, polymerise or react further, or form too slowly to be seen, and none of that is considered.", "series": ["Binding of NH₂OH, to give M(III) with 1 × hydroxylamine, at a net charge of +3", "Binding of L, with a charge of 0, to give Ce(III) with 1 × L, at a net charge of +3", "Binding of NH₂OH, to give Ce(III) with n × hydroxylamine, at a net charge of +3"], "method": {"solvent": "There are two models of the water, both inside a continuum. The fuller one gives each solute 12 explicit outer waters, beyond any that are bound to its centre. The other has no outer waters. The continuum has no hydrogen bonds, and hydrates small or highly charged ions too weakly, so without outer waters a reaction that neutralises charge is often too favourable by many powers of ten.", "structures": "The learned potential OrbMol-v2, with a cheap continuum and corrections from DFT, searched the number of bound waters, the donors, the protons' places, the shape and the conformation. The lowest forms were then relaxed in B3LYP-D4 by PySCF, in C-PCM water with SMD's radii, with def2-SVP on H to F, def2-TZVP on heavier atoms (less the main groups' f functions), and diffuse functions on N, chalcogens and halogens. They were ranked by their free energy in ωB97M-V, the main method, less 8 kJ/mol for each bound water, which is our estimate of its gain from outer waters. The lowest was given outer waters, as were any close second and any likely form with one or two more bound waters, which may last only among outer ones. The lowest of those was then taken, by that method and the potential's vibrations, or by DFT's own where those were in doubt. It's used in every method. The model with no outer waters uses the form from which that cluster was begun, which needn't be its own lowest. Except under its clusters, a species is described below as it is with no outer waters.", "outer_waters": "The learned potential searched about 250 arrangements of the outer waters on that form, and B3LYP-D4 relaxed the whole of the likeliest cluster in which the solute keeps its protons and ligands. Its vibrations are from one-sided differences of DFT's forces, less the potential's estimate of their anharmonic error. A solute X has the chemical potential of X(H₂O)₁₂, less that of (H₂O)₁₂ at a twelfth of the liquid's concentration. One minimum so stands for the liquid's many arrangements. Bound waters may come off as it relaxes, which leaves more than 12 outer ones, and those further ones are subtracted at water's own chemical potential. The solute's conformation isn't searched again among the waters, so it may keep an inner hydrogen bond that they would really open. A free ligand, or an ion with only water's ligands, usually has the mean of two or three independent searches. Any CCSD(T) value with outer waters is ωB97M-V's, plus what CCSD(T) changes in the reaction without them, in which each proton is for this counted as H₃O⁺ less H₂O. There is none if a species has another form among the waters.", "free_energies": "All methods share the terms for nuclear motion: a rigid rotor with B3LYP-D4's unscaled harmonic vibrations, from differences of its forces, with Grimme's free-rotor entropy for modes under about 100 cm⁻¹. Small imaginary wavenumbers, which waters' nearly free turns often give, count as real. The terms include the spin's multiplicity and the symmetry number, which for a complex and its clusters is that of its donors on the nearest ideal polyhedron, halved if it's chiral and its ligand isn't. A linear complex has the whole molecule's, if that is larger. Other forms, conformers and orbital degeneracy aren't counted. Solutes are at 1 mol/L, and water is the pure liquid.", "stand_ins": "So it searched again, with a closed-shell element standing in for the centre, for the forms and outer waters of [Ce(H₂O)₈]³⁺, and for the forms and outer waters of [Ce(NH₂OH)(H₂O)₇]³⁺. DFT relaxed both results with the real element, and the second was taken if it was clearly lower or a new form.", "energies": "Final energies are single points by PySCF, in the def2-TZVPD basis with density fitting, in SMD's continuum of water at 25 °C, with SMD18's radii for Br and I and at least 2 Å for each metal. Elements past Kr have def2's scalar-relativistic core potentials, and there is no other relativity, no spin–orbit coupling and no counterpoise correction. The second continuum is C-PCM, with 1.2 times the van der Waals radii (1.32 Å for H, and at least 2.4 Å for metals) and no surface tensions. The values in a vacuum are on the same structures. There most ions with two or more negative charges don't bind their last electrons, which only the basis holds in. Ce has def2-TZVP, with no diffuse functions. Open shells are unrestricted. Several fillings of the centre's open shell were tried where its levels lie close. ", "water": "With outer waters, a water molecule's chemical potential is the step from (H₂O)₁₂ to (H₂O)₁₃, by the means of about 16 searches of each. Without them, it's that of one molecule in the continuum, at 55.34 mol/L.", "properties": "Charges, spins and Wiberg's bond orders are of ωB97M-V's orbitals in SMD, in intrinsic atomic orbitals that are built on the free atoms' Hartree–Fock orbitals. The frontier levels are that calculation's too, where the lowest empty one is often a diffuse state, and the dipole is about the centre of mass.", "tests": "Of 464 species that were searched again with twice the starts, 13 came out over 14 kJ/mol lower with outer waters, which is 2.5 powers of ten in a constant, and 13 as much higher. The largest fall was 25 kJ/mol. Of 925 searches of outer waters on ions that had several, 1 ended over 25 kJ/mol above their middle one, or the lower of two. Such a stray is left out, but wouldn't be noticed in a complex with a ligand, which nearly always has only one. In 189 reactions with no outer waters, ωB97M-V/def2-QZVPPD was 2.9 kJ/mol from the main method on average (4.2% of their free energies' mean size). In 189 reactions with no outer waters, ωB97M-V by Psi4 was 0.9 kJ/mol from the main method on average (1.3% of their free energies' mean size).", "runs": "The runs below include those on rival forms, whose warnings needn't apply to the forms that are used."}, "results": [{"model": "with 12 outer waters", "equation": "[Ce(H₂O)₈]³⁺ + NH₂OH ⇌ [Ce(NH₂OH)(H₂O)₇]³⁺ + H₂O", "known_error": "Against 553 binding constants that were measured, or follow from measured constants, ωB97M-V's values with 12 outer waters were 2.5 powers of ten off on average (50% of their mean size), with a mean error of +1.8. The other methods' average misses were: PBE0-D3(BJ) 3.3, r²SCAN-D4 2.9, CCSD(T) 2.5 (on 131). Between like-charged cases that differ only in the ion or the ligand, the 2741 changes were off by 67% of their measured mean size, and 92% of the 1754 of a power of ten or more had the right sign. Within one oxidation state, the 2708 changes were off by 67% of their measured mean size, and 92% of the 1736 of a power of ten or more had the right sign. The check of ωB97M-V, whose marks were 2 powers of ten, 50% and 85%, was missed. For the 270 with a ligand that we class, like this one, as binding by one donor, the mean error was +0.3, with a standard deviation of 1.9. For the 12 with this ion, the mean error was +1.8, with a standard deviation of 2.0. Too few have this case's charges or this ligand to give an error for those.", "scatter": "Independent searches of one solute's outer waters scatter by about 6 kJ/mol, which here is a standard deviation of about 1.4 in the value.", "log₁₀ K of binding": {"ωB97M-V": 1.8, "PBE0-D3(BJ)": 2.5, "r²SCAN-D4": 2.7}, "agreement": "The 3 methods agree in sign, and span 0.9, or 50% of ωB97M-V's value. They share the structures and the model of the water, whose errors aren't in that spread."}, {"model": "with no outer waters", "equation": "[Ce(H₂O)₈]³⁺ + NH₂OH ⇌ [Ce(NH₂OH)(H₂O)₇]³⁺ + H₂O", "known_error": "Against 553 binding constants that were measured, or follow from measured constants, ωB97M-V's values with no outer waters were 9.3 powers of ten off on average (185% of their mean size), with a mean error of +9.3. The other methods' average misses were: PBE0-D3(BJ) 10.0, r²SCAN-D4 10.1, LC-ωPBE-D3(BJ) 10.4, CCSD(T) 9.1 (on 188). Between like-charged cases that differ only in the ion or the ligand, the 2741 changes were off by 121% of their measured mean size, and 93% of the 1754 of a power of ten or more had the right sign. Within one oxidation state, the 2708 changes were off by 120% of their measured mean size, and 93% of the 1736 of a power of ten or more had the right sign. The check of ωB97M-V, whose marks were 2 powers of ten, 50% and 85%, was missed. For the 270 with a ligand that we class, like this one, as binding by one donor, the mean error was +6.9, with a standard deviation of 5.1. For the 12 with this ion, the mean error was +8.8, with a standard deviation of 4.4. Too few have this case's charges or this ligand to give an error for those.", "log₁₀ K of binding": {"ωB97M-V": -0.2, "PBE0-D3(BJ)": 1.0, "r²SCAN-D4": 1.4, "LC-ωPBE-D3(BJ)": 0.6}, "agreement": "The 4 methods differ in sign, and span 1.6. They share the structures and the model of the water, whose errors aren't in that spread.", "in_another_continuum": {"ωB97M-V in C-PCM": 2.0}}], "free_energy's_parts_kJ_per_mol": {"ωB97M-V energy in a vacuum": -70.8, "ωB97M-V SMD solvation": 49.0, "B3LYP-D4 nuclear motion, with spin and symmetry": 22.7, "total with no outer waters": 0.9, "ωB97M-V change to the model with outer waters": -11.3, "total with 12 outer waters": -10.4}, "species": [{"species": "[Ce(H₂O)₈]³⁺", "spin": "doublet", "spins_tried": ["doublet"], "ωB97M-V_⟨S²⟩": 0.75, "coordination_number": 8, "shape": "square antiprismatic", "bonds_to_the_centre": [{"donor": "H₂O", "B3LYP-D4_lengths_Å": [2.553, 2.557, 2.558, 2.562, 2.57, 2.571, 2.587, 2.587], "ωB97M-V_bond_orders": [0.32, 0.32, 0.32, 0.32, 0.31, 0.31, 0.3, 0.3]}], "ωB97M-V_charges_e": {"Ce": 1.59, "H₂O, on average": 0.18}, "ωB97M-V_spin_on_the_centre": 1.0, "most_positive_proton": {"on": "O", "ωB97M-V_charge_e": 0.432, "B3LYP-D4_bond_length_Å": 0.971}, "ωB97M-V_levels_eV": {"highest filled": -9.406, "lowest empty": 0.148}, "ωB97M-V_dipole_D": 0.64, "ωB97M-V_SMD_solvation_energy_kJ_per_mol": -1853.2, "B3LYP-D4_zero_point_energy_kJ_per_mol": 493.0, "symmetry_number": 8, "searched": {"relaxations by the learned potential": 528, "constitutions ranked by DFT": 22, "forms that DFT began to relax": 13}, "other_forms": [{"form": "[Ce(H₂O)₉]³⁺", "spin": "doublet", "shape": "tricapped trigonal prismatic", "donors": {"H₂O": 9}, "free_energy_above_it_with_no_outer_waters_kJ_per_mol": {"ωB97M-V": -2.5, "PBE0-D3(BJ)": 3.0, "r²SCAN-D4": -5.6, "LC-ωPBE-D3(BJ)": 4.5}}, {"form": "[Ce(H₂O)₇]³⁺", "spin": "doublet", "shape": "capped octahedral", "donors": {"H₂O": 7}, "free_energy_above_it_with_no_outer_waters_kJ_per_mol": {"ωB97M-V": 10.2, "PBE0-D3(BJ)": 6.1, "r²SCAN-D4": 14.4, "LC-ωPBE-D3(BJ)": 4.2}}], "forms_compared_with_outer_waters": {"about": "Each is from its own search, and as DFT left it. ", "forms": [{"form": "[Ce(H₂O)₈]³⁺", "spin": "doublet", "shape": "square antiprismatic", "donors": {"H₂O": 8}}, {"form": "[Ce(H₂O)₉]³⁺", "spin": "doublet", "shape": "capped square antiprismatic", "donors": {"H₂O": 9}}]}, "its_clusters_with_outer_waters": [{"hydrogen_bonds_given_to_the_outer_waters": 15, "hydrogen_bonds_taken_from_them": 6, "ωB97M-V_charge_on_them_e": 0.63, "B3LYP-D4_bonds_to_the_centre_Å": {"H₂O": [2.527, 2.54, 2.597, 2.598, 2.6, 2.601, 2.615, 2.618]}, "ωB97M-V_chemical_potential_less_that_with_no_outer_waters_kJ_per_mol": -4.1}, {"hydrogen_bonds_given_to_the_outer_waters": 15, "hydrogen_bonds_taken_from_them": 2, "ωB97M-V_charge_on_them_e": 0.85, "B3LYP-D4_bonds_to_the_centre_Å": {"H₂O": [2.527, 2.531, 2.538, 2.554, 2.568, 2.568, 2.625, 2.665]}, "ωB97M-V_chemical_potential_less_that_with_no_outer_waters_kJ_per_mol": -20.2}]}, {"species": "NH₂OH", "spin": "singlet", "the_ligands'_movable_protons_are_on": {"O on N": 1}, "most_positive_proton": {"on": "O", "ωB97M-V_charge_e": 0.421, "B3LYP-D4_bond_length_Å": 0.969}, "ωB97M-V_most_negative_donor's_charge_e": -0.55, "ωB97M-V_levels_eV": {"highest filled": -10.035, "lowest empty": 1.509}, "ωB97M-V_dipole_D": 0.78, "ωB97M-V_SMD_solvation_energy_kJ_per_mol": -21.9, "B3LYP-D4_zero_point_energy_kJ_per_mol": 104.1, "symmetry_number": 1, "searched": {"relaxations by the learned potential": 132, "constitutions ranked by DFT": 2, "forms that DFT began to relax": 3}, "its_clusters_with_outer_waters": [{"hydrogen_bonds_given_to_the_outer_waters": 2, "hydrogen_bonds_taken_from_them": 2, "ωB97M-V_charge_on_them_e": -0.06, "ωB97M-V_chemical_potential_less_that_with_no_outer_waters_kJ_per_mol": 6.5}, {"hydrogen_bonds_given_to_the_outer_waters": 2, "hydrogen_bonds_taken_from_them": 2, "ωB97M-V_charge_on_them_e": -0.05, "ωB97M-V_chemical_potential_less_that_with_no_outer_waters_kJ_per_mol": 9.8}, {"hydrogen_bonds_given_to_the_outer_waters": 1, "hydrogen_bonds_taken_from_them": 2, "ωB97M-V_charge_on_them_e": -0.06, "ωB97M-V_chemical_potential_less_that_with_no_outer_waters_kJ_per_mol": 15.2}]}, {"species": "[Ce(NH₂OH)(H₂O)₇]³⁺", "spin": "doublet", "spins_tried": ["doublet"], "ωB97M-V_⟨S²⟩": 0.75, "coordination_number": 8, "shape": "dodecahedral", "bonds_to_the_centre": [{"donor": "O on N of NH₂OH", "B3LYP-D4_lengths_Å": [2.362], "ωB97M-V_bond_orders": [0.59]}, {"donor": "H₂O", "B3LYP-D4_lengths_Å": [2.564, 2.573, 2.582, 2.595, 2.598, 2.617, 2.639], "ωB97M-V_bond_orders": [0.32, 0.3, 0.3, 0.3, 0.29, 0.28, 0.26]}], "ωB97M-V_charges_e": {"Ce": 1.51, "NH₂OH": 0.31, "H₂O, on average": 0.17}, "ωB97M-V_spin_on_the_centre": 1.01, "the_ligands'_movable_protons_are_on": {"amine N": 1}, "most_positive_proton": {"on": "O", "ωB97M-V_charge_e": 0.431, "B3LYP-D4_bond_length_Å": 0.971}, "ωB97M-V_levels_eV": {"highest filled": -9.108, "lowest empty": 0.178}, "ωB97M-V_dipole_D": 12.12, "ωB97M-V_SMD_solvation_energy_kJ_per_mol": -1795.2, "B3LYP-D4_zero_point_energy_kJ_per_mol": 547.8, "symmetry_number": 1, "searched": {"relaxations by the learned potential": 1056, "constitutions ranked by DFT": 133, "forms that DFT began to relax": 25}, "other_forms": [{"form": "[Ce(NH₂OH)(H₂O)₈]³⁺", "spin": "doublet", "shape": "capped square antiprismatic", "donors": {"O on N of NH₂OH": 1, "H₂O": 8}, "the_ligands'_movable_protons_are_on": {"amine N": 1}, "free_energy_above_it_with_no_outer_waters_kJ_per_mol": {"ωB97M-V": -4.0, "PBE0-D3(BJ)": 2.4, "r²SCAN-D4": -4.9, "LC-ωPBE-D3(BJ)": 3.2}}, {"form": "[Ce(NH₂OH)(H₂O)₆]³⁺", "spin": "doublet", "shape": "capped trigonal prismatic", "donors": {"O on N of NH₂OH": 1, "H₂O": 6}, "the_ligands'_movable_protons_are_on": {"amine N": 1}, "free_energy_above_it_with_no_outer_waters_kJ_per_mol": {"ωB97M-V": 4.2, "PBE0-D3(BJ)": -0.3, "r²SCAN-D4": 5.4, "LC-ωPBE-D3(BJ)": -1.8}}], "B3LYP-D4_harmonic_wavenumbers_cm⁻¹": "21i 34 50 56 64 68 72 77 89 94 99 102 111 115 123 126 129 149 155 158 187 198 209 217 218 227 235 240 243 256 265 270 282 284 290 292 298 323 370 375 380 382 397 406 437 1077 1202 1205 1520 1557 1562 1562 1562 1569 1570 1583 1587 1602 3258 3398 3446 3754 3755 3756 3757 3758 3759 3760 3833 3834 3836 3837 3837 3838 3839", "B3LYP-D4_atoms_Å": "Ce 0.000 0.000 0.000; N 2.823 -0.328 1.814; O 1.477 -0.632 1.732; H 3.041 0.487 1.206; H 3.408 -1.123 1.512; O -0.798 -2.357 -0.616; O -0.128 1.070 -2.347; O -0.742 2.249 1.007; O -1.502 -0.655 2.016; O 1.834 -1.160 -1.423; O 2.092 1.606 -0.118; O -2.519 0.252 -0.663; H 3.092 -0.096 2.782; H -1.756 -2.512 -0.649; H -0.439 -2.752 -1.427; H 0.623 1.607 -2.644; H -0.921 1.587 -2.562; H -0.417 3.051 0.568; H -0.544 2.376 1.949; H -2.397 -0.280 2.022; H -1.148 -0.494 2.905; H 2.757 -1.048 -1.144; H 1.826 -0.945 -2.369; H 2.550 1.675 -0.971; H 1.934 2.520 0.169; H -2.867 1.156 -0.614; H -2.751 -0.063 -1.551", "forms_compared_with_outer_waters": {"about": "Each is from its own search, and as DFT left it. Their free energies are by ωB97M-V and the learned potential's vibrations, and are unsure by about 10 kJ/mol. ", "forms": [{"form": "[Ce(NH₂OH)(H₂O)₇]³⁺", "spin": "doublet", "shape": "square antiprismatic", "donors": {"O on N of NH₂OH": 1, "H₂O": 7}, "the_ligands'_movable_protons_are_on": {"amine N": 1}, "free_energy_kJ_per_mol": 0}, {"form": "[Ce(NH₂OH)(H₂O)₈]³⁺", "spin": "doublet", "shape": "capped square antiprismatic", "donors": {"O on N of NH₂OH": 1, "H₂O": 8}, "the_ligands'_movable_protons_are_on": {"amine N": 1}, "free_energy_kJ_per_mol": 10}]}, "its_clusters_with_outer_waters": [{"hydrogen_bonds_given_to_the_outer_waters": 14, "hydrogen_bonds_taken_from_them": 4, "ωB97M-V_charge_on_them_e": 0.59, "B3LYP-D4_bonds_to_the_centre_Å": {"O on N of NH₂OH": [2.424], "H₂O": [2.53, 2.548, 2.605, 2.606, 2.61, 2.623, 2.655]}, "ωB97M-V_chemical_potential_less_that_with_no_outer_waters_kJ_per_mol": -22.0}], "the_first_cluster's_B3LYP-D4_atoms_Å": "Ce 0.000 0.000 0.000; N 3.083 -0.433 1.408; O 1.762 -0.853 1.429; H 3.192 0.309 0.690; H 3.714 -1.215 1.182; O -0.513 -2.554 -0.305; O -0.469 1.415 -2.044; O -0.665 2.178 1.142; O -1.317 -0.688 2.201; O 1.596 -0.946 -1.829; O 2.035 1.631 -0.093; O -2.514 -0.220 -0.652; H 3.338 -0.025 2.330; H -1.403 -2.740 0.074; H -0.584 -2.697 -1.277; H 0.308 1.924 -2.365; H -0.830 0.914 -2.819; H 0.088 2.512 1.684; H -1.432 2.092 1.748; H -1.878 0.061 2.505; H -0.682 -0.872 2.932; H 2.267 -1.578 -1.464; H 2.119 -0.348 -2.413; H 2.061 2.169 -0.919; H 2.010 2.251 0.671; H -3.085 0.553 -0.528; H -2.936 -0.955 -0.158; O 3.391 0.564 -3.284; H 3.653 0.274 -4.171; H 4.113 0.272 -2.669; O 1.912 2.700 -2.594; H 2.162 3.573 -2.928; H 2.539 2.045 -2.989; O -2.937 -2.446 0.954; H -2.463 -1.938 1.655; H -3.564 -3.037 1.396; O -1.453 -0.094 -4.095; H -2.421 -0.129 -4.071; H -1.154 -0.987 -3.803; O 1.631 -3.968 0.717; H 0.817 -3.528 0.374; H 1.538 -4.902 0.475; O 0.820 -1.091 3.865; H 1.245 -1.134 2.957; H 0.974 -1.954 4.279; O -2.809 1.562 2.799; H -2.858 1.907 3.705; H -3.714 1.618 2.453; O 3.466 -2.649 -0.776; H 2.860 -3.176 -0.190; H 3.815 -3.286 -1.417; O 1.704 2.880 2.328; H 1.947 3.767 2.632; H 2.084 2.244 2.985; O -0.333 -2.392 -3.050; H -0.025 -3.107 -3.627; H 0.479 -1.903 -2.757; O 2.742 0.919 3.940; H 2.062 0.254 4.194; H 3.248 1.110 4.744; O 5.129 -0.417 -1.430; H 5.273 0.180 -0.680; H 4.599 -1.158 -1.068"}], "run_times": ["a search by a learned potential (OrbMol-v2, with a cheap continuum), with single points by B3LYP-D4 in C-PCM water in PySCF, 4 runs (3 to 33 atoms): 18 to 1,249 s each on 8 vCPUs (AMD EPYC).", "relaxation of the likeliest forms by B3LYP-D4 in C-PCM water, in PySCF, 8 runs (21 to 33 atoms): 341 to 2,259 s each on 16 vCPUs (AMD EPYC, Intel Xeon).", "a search by a learned potential (OrbMol-v2, with a cheap continuum), with single points and forces by B3LYP-D4 in C-PCM water in PySCF, 3 runs (31 to 33 atoms): 680 to 2,764 s each on 8 vCPUs (AMD EPYC, Intel Xeon).", "a search by a learned potential (OrbMol-v2, with a cheap continuum and a closed-shell stand-in for the centre), with single points by B3LYP-D4 in C-PCM water in PySCF, 2 runs (28 to 33 atoms): 506 to 2,322 s each on 8 vCPUs (AMD EPYC, Intel Xeon).", "a search by a learned potential (OrbMol-v2, with a cheap continuum and a closed-shell stand-in for the centre), with single points and forces by B3LYP-D4 in C-PCM water in PySCF, 3 runs (28 to 33 atoms): 740 to 3,644 s each on 8 vCPUs (AMD EPYC, Intel Xeon).", "relaxation of the likeliest forms by B3LYP-D4 in C-PCM water, in PySCF (19 atoms): 372 s on 8 vCPUs (AMD EPYC).", "relaxation of the likeliest forms by B3LYP-D4 in C-PCM water, in PySCF, 2 runs (3 to 5 atoms): 17 to 33 s each on 4 vCPUs (AMD EPYC).", "vibrations by B3LYP-D4 in C-PCM water, in PySCF, 2 runs (3 to 5 atoms): 5 to 11 s each on 4 vCPUs (AMD EPYC).", "def2-TZVPD single points in PySCF, in four functionals in SMD water, and in ωB97M-V also in C-PCM and a vacuum, 9 runs (3 to 27 atoms): 11 to 1,482 s each on 4 vCPUs (AMD EPYC, Intel Xeon).", "def2-TZVPD single points in PySCF, in four functionals in SMD water, and in ωB97M-V also in C-PCM and a vacuum, 5 runs (28 to 33 atoms): 748 to 1,384 s each on 8 vCPUs (AMD EPYC, Intel Xeon).", "vibrations by B3LYP-D4 in C-PCM water, in PySCF, 4 runs (27 to 30 atoms): 1,016 to 1,410 s each on 32 vCPUs (AMD EPYC, Intel Xeon).", "vibrations by B3LYP-D4 in C-PCM water, in PySCF, 3 runs (22 to 25 atoms): 736 to 1,107 s each on 16 vCPUs (AMD EPYC).", "a search of outer waters by a learned potential (OrbMol-v2, with a cheap continuum), 9 runs (41 to 66 atoms): 557 to 1,706 s each on 32 vCPUs (AMD EPYC, Intel Xeon).", "relaxation with outer waters by B3LYP-D4 in C-PCM water, in PySCF, 12 runs (61 to 66 atoms): 1,302 to 3,573 s each on 32 vCPUs (AMD EPYC, Intel Xeon).", "a search of outer waters by a learned potential (OrbMol-v2, with a cheap continuum), with a closed-shell stand-in for the centre, 6 runs (61 to 66 atoms): 1,698 to 2,829 s each on 32 vCPUs (AMD EPYC).", "def2-TZVPD single points in PySCF, in three functionals in SMD water, 6 runs (61 to 66 atoms): 1,321 to 1,954 s each on 32 vCPUs (AMD EPYC, Intel Xeon).", "vibrations with outer waters by B3LYP-D4 in C-PCM water, in PySCF, 19 runs (41 to 63 atoms): 809 to 3,750 s each on 32 vCPUs (AMD EPYC, Intel Xeon).", "relaxation with outer waters by B3LYP-D4 in C-PCM water, in PySCF, 3 runs (41 atoms): 406 to 604 s each on 16 vCPUs (AMD EPYC).", "def2-TZVPD single points in PySCF, in three functionals in SMD water, 3 runs (41 atoms): 702 to 901 s each on 8 vCPUs (AMD EPYC, Intel Xeon)."]}